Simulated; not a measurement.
{"formula": "CsIO4", "space_group": "Pnma", "property": "lattice thermal conductivity", "of": {"temperature_K": 600}, "method": {"name": "the phonons' Boltzmann equation with three-phonon, four-phonon and isotope scattering, and wave-like tunnelling between branches, on forces from r²SCAN", "program": "The DFT code, phono3py 4.13 and FourPhonon 1.3, with our own scripts for the force constants", "known_error": "In our tests near 300 K, some in PBEsol, crystals that were too anharmonic for this method or had imaginary modes came out at 0.3 to 4 times the measured value."}, "notes": ["An element's sites are numbered in the order in which the structure lists them.", "Wavevectors q are in the reciprocal axes of the conventional cell.", "The values leave out spin–orbit coupling.", "The remaining notes are on the crystal's structure and ground state.", "The gap in r²SCAN is typically 20 to 30% too narrow, by our tests."], "caution": "Some of these results are doubtful; see the notes after them.", "values": {"conductivity_W_per_m_K": null}, "structure": {"cell": {"a": 5.821, "b": 6.063, "c": 14.426}, "sites": [["Cs", "4c", 0.0214, 0.25, 0.1298], ["I", "4c", 0.4592, 0.25, 0.8835], ["O", "4c", 0.1359, 0.25, 0.5162], ["O", "4c", 0.1646, 0.25, 0.9164], ["O", "8d", 0.0171, 0.0107, 0.6834]], "relaxed_in": "r²SCAN", "starting_structure": "a measured one from the Crystallography Open Database"}, "ground_state": {"method": "r²SCAN", "program": "dft", "energy_above_hull_meV_per_atom": 108, "magnetic_order": "none"}, "notes_on_the_results": {"notes": ["The conductivity isn't settled, since at 600 K the calculated widths of its phonons are on average 67.9% of their frequencies, counting none as over 100%, and we trust this perturbation theory only up to 8%. Without four-phonon scattering, whose calculated rates are unsure once they are so high, the mean width would be 13.0%. The fitted force constants give no imaginary phonon.", "The solution itself came to 1.27 W/(m K), as a mean over directions. That and the figures below may be far off, and count as no values. In our tests, crystals that were too anharmonic mostly came out at 0.4 to 0.9 times their measured conductivities, but CuI at 4 times. The force constants were fitted to the forces in 58 randomly displaced supercells, with Born charges found by perturbation theory with r²SCAN.", "By direction, the solution came to 1.19 W/(m K) along a, 1.39 along b and 1.23 along c.", "The heat capacity is 1.81 MJ/(m³ K). In displacements as large as classical thermal motion's, the cubic forces are 26% of the harmonic ones. The strongest bonds set that figure, which says little of a loosely held atom. Over all the modes, most of which carry little heat, the phonons' widths are on average 67.9% of their frequencies, and would be 13.0% without four-phonon scattering. Four-phonon collisions make 82% of the scattering of those that carry the heat.", "Half of the heat is carried by phonons below 21 cm⁻¹, and nine tenths below 291, in a spectrum that reaches 884 and whose widest gap runs from 327 to 808. Half is carried by free paths of over 0.28 nm, in modes that hold 0.54% of the heat capacity. Half is carried by phonons that are faster than 1.2 km/s, and half by those that live longer than 0.20 ps. These medians follow whichever modes still carry the heat, so more scattering can raise them.", "By frequency, in steps of 50 cm⁻¹ from zero, the shares of the heat are 76, 8, 0, 0, 0, 6 and 8%, with 1% above 350. By branch, counted from the lowest at each wavevector, the first 6 carry 18, 21, 19, 5, 4 and 2%, and the other 66 together 31%.", "These are the 8 modes with the largest shares of the heat on this mesh of 243 wavevectors, each with its number of equivalent wavevectors, its frequency, speed and lifetime, and their joint share: branch 3 at q = (0, 1/9, 0), ×2, 16 cm⁻¹, 2.5 km/s, 2.3 ps, 12.1%; branch 1 at q = (0, 0, 1/3), ×2, 8 cm⁻¹, 1.0 km/s, 2.7 ps, 3.3%; branch 2 at q = (1/9, 0, 1/3), ×4, 14 cm⁻¹, 1.4 km/s, 1.0 ps, 3.3%; branch 2 at q = (1/9, 0, 0), ×2, 9 cm⁻¹, 1.5 km/s, 1.7 ps, 3.2%; branch 3 at q = (1/9, 0, 0), ×2, 14 cm⁻¹, 2.2 km/s, 0.66 ps, 2.8%; branch 2 at q = (0, 0, 1/3), ×2, 10 cm⁻¹, 1.3 km/s, 1.3 ps, 2.6%; branch 2 at q = (0, 1/9, 1/3), ×4, 15 cm⁻¹, 1.5 km/s, 0.59 ps, 2.4%; branch 1 at q = (0, 1/9, 1/3), ×4, 13 cm⁻¹, 1.4 km/s, 0.65 ps, 2.1%. The modes nearest Γ also stand for the longer waves that the mesh misses, so their shares, and those of the lowest frequencies, depend on the mesh. The four-phonon rates are sampled at random, so the lifetime and share of a mode that is scattered mostly that way can be far off.", "It would be 10% higher without four-phonon scattering, the same with one isotope of each element, and the same by relaxation times. Tunnelling between modes gives 99% of it, or 1.3 W/(m K), which is left out of the shares of the heat above. In grains of 100 nm, whose walls scatter every phonon, it is 1.27 W/(m K), or 100% as much. That includes 1.3 W/(m K) of tunnelling, which was calculated again with the walls' scattering added to the modes' widths. Of the heat in those grains, tunnelling aside, half is carried below 21 cm⁻¹ and nine tenths below 291, and the lowest three branches carry 58%. With tunnelling, the conductivity within such a grain is 1.19 W/(m K) along a, 1.39 along b and 1.23 along c. Tunnelling isn't calculated again for the mean values without four-phonon scattering and with one isotope of each element, but is held at 1.3 W/(m K).", "By the fitted force constants, the lowest optical mode at Γ is 19 cm⁻¹, moving the atoms mostly along b, with 41% of its kinetic energy on I, 36% on O (35% on O3) and 23% on Cs; and the lowest mode of the waves that double the cell, at q = (0, 0, 1/2), is 12 cm⁻¹, moving the atoms mostly along b, with 40% of its kinetic energy on I, 40% on Cs and 20% on O (11% on O3). Under 40 cm⁻¹ the fit can be off by tens of cm⁻¹, and can hide a weak instability. A mode can be low because its atoms are heavy, so these shares needn't show which atom is held most loosely.", "At 600 K its phonons are strongly damped. Heat then also shifts their frequencies, which is left out, and can change the value by a third or more.", "A separate calculation of its harmonic spectrum, by frozen waves, found no imaginary mode at its own wavevectors."]}, "run_times": {"this_property": ["Drawing of randomly displaced supercells: 1 s on 4 vCPUs (AMD EPYC).", "r²SCAN single point, 54 runs: from 7 s (72 atoms, 3 k-points) to 34 s (120 atoms, 6 k-points) on 16 vCPUs (AMD EPYC), summing to 13 min.", "r²SCAN single point, 8 runs (72 atoms, 2 k-points): 21 to 27 s each on 4 vCPUs (AMD EPYC), summing to 3.2 min.", "r²SCAN DFPT permittivity and Born charges with their ground state (24 atoms, 18 k-points, further k-points of its own for the field's response): 22 s on 16 vCPUs (AMD EPYC).", "phono3py and FourPhonon, phonon Boltzmann transport with three-phonon scattering and randomly sampled four-phonon processes, after a fit of force constants to given forces (24 atoms, 243 three-phonon q-points): 6.0 min on 16 vCPUs (AMD EPYC).", "Together these used 5.5 vCPU-hours."]}}